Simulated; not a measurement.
{"formula": "(NH4)2ReI6", "space_group": "P4/mnc", "property": "refractive index and optical absorption", "method": {"name": "r²SCAN+rVV10 by independent particles, moved to HSE06's gap, without excitons, local fields, phonons or spin–orbit coupling", "program": "dft", "known_error": "We have no test on magnets, and in our tests on 54 other crystals with direct gaps over 1.2 eV, it missed the refractive index measured below the gap by 3% on average."}, "notes": ["In a magnet one shift for all transitions is crude, and those within an ion's own shell, which colour many such crystals, are missing. If p, d or f levels of Re and I form a band edge, spin–orbit coupling mixes them, which can brighten a weak or forbidden transition, though not one that parity forbids, and can shrink the spread between polarisations.", "Spin–orbit coupling, which is left out, may change the gap and this spectrum.", "The onsets share the error of HSE06's gap. In our one test on a magnet of a 4d or 5d metal HSE06's gap was about 2 eV wider than the measured one, and in 44 magnetic insulators of 3d metals it missed by 0.7 eV on average.", "The remaining notes are on the crystal's structure and ground state.", "Without a U, the gap in r²SCAN+rVV10 of a compound with moments on an open d shell can be several times too narrow.", "The magnetic orders were compared without spin–orbit coupling, which is strong on Re, and can change which is lowest.", "r²SCAN+rVV10 can choose the wrong magnetic order, or give one to a crystal that really has none."], "structure": {"cell": {"a": 7.749, "c": 11.781}, "sites": [["N", "4d", 0, 0.5, 0.25], ["H", "16i", 0.0013, 0.3922, 0.1994], ["Re", "2a", 0, 0, 0], ["I", "4e", 0, 0, 0.233], ["I", "8h", 0.197, 0.2925, 0]], "relaxed_in": "r²SCAN+rVV10", "starting_structure": "a measured one from the Crystallography Open Database"}, "values": {"refractive_index_at_long_wavelengths": 2.25, "electronic_permittivity": 5.05, "refractive_index_at_589_nm": 2.59, "refractive_index_at_589_nm_by_polarisation": {"across c": 2.63, "along c": 2.49}, "birefringence_at_long_wavelengths": 0.041, "birefringence_at_589_nm": 0.139, "abbe_number": null, "onset_of_direct_absorption_at_1_per_μm_eV": 2.25, "onset_above_band_gap_eV": 0.08, "onset_of_direct_absorption_at_10_per_μm_eV": 2.54, "direct_absorption_at_589_nm_per_μm": 0, "efficiency_of_an_ideal_solar_cell_0.5_μm_thick_by_direct_absorption_percent": 16.9}, "ground_state": {"method": "r²SCAN+rVV10", "program": "dft", "energy_above_hull_meV_per_atom": 8, "magnetic_order": "antiferromagnetic"}, "notes_on_the_results": {"notes": ["Every transition is moved up by 0.66 eV, which makes the least direct gap 2.20 eV, as in HSE06. The band gap in HSE06 is 2.18 eV, and without phonons nothing is absorbed between the two.", "The transition across r²SCAN+rVV10's least direct gap, at Γ, is forbidden or nearly so: its Kane energy 2|p|²/m is under 0.01 eV. The first transition at that point whose mean Kane energy is 1 eV or more lies 0.09 eV higher.", "Some polarisation reaches 1 per μm at 2.25 eV, and at 2.46 eV all of them do, a spread of 0.21 eV. By axis, it is first reached at 2.25 eV across c and 2.46 eV along c.", "Up to 9 eV, the mean ε₂, smoothed by 0.1 eV, has 5 peaks, of which the lowest in energy and the most prominent are 5.3 at 2.7 eV, 3.4 at 4.0 eV, 3.8 at 5.8 eV and 7.0 at 8.2 eV.", "The mean index rises by 0.6397 from 656 to 486 nm, for an Abbe number of 2.5, which doesn't count, since the crystal absorbs at or near those wavelengths.", "Sunlight (AM1.5G) offers 11.0 mA/cm² above the band gap of 2.18 eV, of which a film 500 nm thick on a mirror, with no reflection at its front, absorbs 9.8. With only the radiative loss of a perfect absorber with that gap, a film's efficiency would be 16.9%."]}, "run_times": {"this_property": ["HSE06 single point with band energies (34 atoms, 18 k-points, bands at 5 k-points, spin-polarised): 78 s on 32 vCPUs (Intel Xeon).", "r²SCAN+rVV10 single point with independent-particle optics (34 atoms, 64 k-points, 279 bands, k·p interpolation between the k-points, spin-polarised): 79 s on 16 vCPUs (AMD EPYC).", "r²SCAN+rVV10 single point with independent-particle optics (34 atoms, 64 k-points, 1 k-point for the optics, 65 empty bands, spin-polarised): 2.1 min on 16 vCPUs (Intel Xeon).", "Together these used 97 vCPU-minutes."]}}